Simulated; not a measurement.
{"formula": "Tl3WBr6", "space_group": "P2_1/c", "property": "magnetic ground state among collinear orders", "method": {"name": "r²SCAN+U+rVV10 (U = 3 eV on W)", "program": "dft", "known_error": "On oxides and halides with a U in our tests, it told rightly whether a magnet has a net moment or is an antiferromagnet in 158 of 184, missed measured ordered moments by 0.3 μB on average, and gave an order to 10 of 11 that really have none. Its competing phases and elements may have used any of our builds. Put on one zero, their energies agreed within 0.13 meV per atom in nine of ten, but about one magnetic run in fifty ended in another state."}, "notes": ["The moments are spins alone, and a site's is that within a sphere whose radius is about 0.4 of its atom's shortest bond. That holds only a third to three quarters of a 4d or 5d ion's spin.", "The values with spin–orbit coupling rest on a further run, with no atom moved and the spins started along c. All the others leave it out.", "The magnetic orders were compared without spin–orbit coupling, which is strong on W, and can change which is lowest."], "caution": "Some of these results are doubtful; see the notes after them.", "structure": {"cell": {"a": 7.115, "b": 8.484, "c": 12.389, "beta": 120}, "sites": [["Tl", "2a", 0, 0, 0], ["Tl", "4e", 0.1938, 0.0963, 0.7502], ["W", "2d", 0.5, 0, 0.5], ["Br", "4e", 0.1488, 0.1509, 0.4599], ["Br", "4e", 0.2927, 0.7298, 0.4302], ["Br", "4e", 0.4117, 0.0583, 0.2719]], "relaxed_in": "r²SCAN+U+rVV10 (U = 3 eV on W)", "starting_structure": "a guess, made by putting other elements into a known structure and scaling its cell"}, "values": {"magnetic_order": "antiferromagnetic", "kind_of_order_is_decided_in_this_method": true, "net_moment_μB_per_formula_unit": 0.0, "site_moments_μB": {"W": [2.08, -2.08]}, "with_spin_orbit": {"sizes_of_spin_moments_μB": {"W": 2.04}}, "without_it_on_the_same_k_points": {"sizes_of_spin_moments_μB": {"W": 2.08}}, "list_of_orders": [{"order": "the ground state's order (spins opposed in none of the W–W pairs at 7.11 Å and half at 7.51 Å)", "energy_meV_per_magnetic_atom": -0.9}, {"order": "spins opposed in all of the W–W pairs at 7.11 Å and none at 7.51 Å", "energy_meV_per_magnetic_atom": -0.5}, {"order": "spins opposed in none of the W–W pairs at 7.11 Å and all at 7.51 Å", "energy_meV_per_magnetic_atom": -0.3}, {"order": "spins opposed in all of the W–W pairs at 7.11 Å and half at 7.51 Å", "energy_meV_per_magnetic_atom": -0.2}, {"order": "parallel spins", "energy_meV_per_magnetic_atom": 0}]}, "ground_state": {"method": "r²SCAN+U+rVV10", "program": "dft", "energy_above_hull_meV_per_atom": 0}, "notes_on_the_results": {"notes": ["By their coarse meshes of k-points, the list's energies can be several meV off.", "Spins are parallel out to 7.11 Å, and opposed in half of the W–W pairs at 7.51 Å and in half at 7.93 Å. The spins form alternating (011) layers, 6.7 Å apart. With its spins parallel, the net moment is 3.00 μB per formula unit, which counts the spin outside the spheres too. The spins lie 7.1 Å or more apart and hardly couple, so they would be paramagnetic at all but the lowest temperatures.", "This is the lowest state found from 12 collinear starts. The list's distances and energies, per W, are from rougher runs with fewer k-points, on the structure relaxed from parallel spins. With the full k-points, and relaxed only where that promised a gain, this state lies 0.7 meV per W below parallel spins. Relaxing this order promised next to no gain, so its structure is the one to which the parallel start relaxed. The list leaves out further states, from +0.1 up.", "The ground state's band edges weren't searched for again with spin–orbit coupling, so its gap with that may be too wide.", "The gap in r²SCAN+U+rVV10 may be too narrow, but a U on Mo or W can also open a gap in a crystal that is really a metal."]}}